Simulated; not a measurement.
{"formula": "Mn2CrV3(PO4)6", "space_group": "P1", "property": "effective masses", "method": {"name": "r²SCAN+U without spin–orbit coupling or phonons, as the bare bands' conductivity masses, averaged over each edge's carriers at 300 K", "program": "The DFT code and BoltzTraP2 26.3.1"}, "notes": ["A carrier's mass is the harmonic mean over directions.", "The distance to the next band is the least at one k-point, among the states within 0.1 eV of the edge.", "The moments are held in their order, which a real crystal may have lost at 300 K. Another order, even of nearly the same energy, can halve or double a heavy mass.", "Values are capped at 50 mₑ. A heavier mass is only rough, and the interpolation's noise can make it far too light.", "These masses can depend strongly on the U, and with the same U two codes differed by a quarter in one of our tests. Real carriers in such a crystal may hop as small polarons, which are left out.", "The remaining notes are on the crystal's structure and ground state.", "In our tests on oxides, the gap in r²SCAN with a U missed measured ones by 0.5 eV on average, and was about as often too wide as too narrow.", "r²SCAN+U can choose the wrong magnetic order, or give one to a crystal that really has none.", "With a U, an order of the d orbitals can distort a crystal far more than it really does."], "caution": "Some of these results are doubtful; see the notes after them.", "structure": {"cell": {"a": 8.487, "b": 8.498, "c": 8.516, "alpha": 60.11, "beta": 60.24, "gamma": 60.23}, "sites": [["Mn", "1a", 0, 0, 0], ["Mn", "1a", 0.4989, 0.4992, 0.5004], ["Cr", "1a", 0.641, 0.6407, 0.6413], ["V", "1a", 0.1453, 0.1445, 0.1445], ["V", "1a", 0.3571, 0.3596, 0.3595], ["V", "1a", 0.8558, 0.8549, 0.8554], ["P", "1a", 0.0379, 0.4592, 0.753], ["P", "1a", 0.2506, 0.9588, 0.5419], ["P", "1a", 0.4589, 0.7514, 0.0373], ["P", "1a", 0.5422, 0.2494, 0.9585], ["P", "1a", 0.7517, 0.0374, 0.4592], ["P", "1a", 0.9583, 0.5414, 0.251], ["O", "1a", 0.0019, 0.3798, 0.1865], ["O", "1a", 0.0621, 0.2627, 0.9184], ["O", "1a", 0.0847, 0.935, 0.737], ["O", "1a", 0.117, 0.5091, 0.308], ["O", "1a", 0.1863, 0.002, 0.38], ["O", "1a", 0.2318, 0.4509, 0.5906], ["O", "1a", 0.2623, 0.916, 0.0635], ["O", "1a", 0.304, 0.1188, 0.5118], ["O", "1a", 0.3799, 0.185, 0.0003], ["O", "1a", 0.4145, 0.765, 0.552], ["O", "1a", 0.4493, 0.5867, 0.2315], ["O", "1a", 0.4895, 0.699, 0.8774], ["O", "1a", 0.5104, 0.3007, 0.119], ["O", "1a", 0.5519, 0.4138, 0.7648], ["O", "1a", 0.5875, 0.2313, 0.4501], ["O", "1a", 0.6187, 0.8175, 0.9965], ["O", "1a", 0.6991, 0.8774, 0.4889], ["O", "1a", 0.7381, 0.0837, 0.9332], ["O", "1a", 0.7645, 0.5513, 0.4147], ["O", "1a", 0.8179, 0.9943, 0.6195], ["O", "1a", 0.8778, 0.4902, 0.6997], ["O", "1a", 0.9172, 0.0631, 0.2635], ["O", "1a", 0.9366, 0.7368, 0.085], ["O", "1a", 0.9945, 0.619, 0.8204]], "relaxed_in": "r²SCAN+U (U = 1.7 eV on Mn, 1 eV on Cr and 1 eV on V)", "starting_structure": "a calculated one from the Materials Project"}, "values": {"electron_mass_mₑ": "over 50", "electron_masses_by_direction_mₑ": {"at 22° from [11−1]": "over 50", "at 18° from [1−10]": "over 50", "at 5° from [101]": "over 50"}, "electron_density_of_states_mass_mₑ": 20, "effective_density_of_conduction_states_at_300_K_per_cm3": 2.2e+21, "distance_to_the_next_conduction_band_of_its_spin_eV": 0.02, "hole_mass_mₑ": "over 50", "hole_masses_by_direction_mₑ": {"at 9° from c": 28, "at 10° from [1−10]": "over 50", "along [11−1]": "over 50"}, "hole_density_of_states_mass_mₑ": 14, "effective_density_of_valence_states_at_300_K_per_cm3": 1.3e+21, "distance_to_the_next_valence_band_of_its_spin_eV": 0.22}, "ground_state": {"method": "r²SCAN+U", "program": "dft", "energy_above_hull_meV_per_atom": 1, "magnetic_order": "antiferromagnetic"}, "notes_on_the_results": {"notes": ["Electrons: 260 mₑ at 22° from [11−1], 620 at 18° from [1−10] and 1000 at 5° from [101], with a harmonic mean of 470. Their density-of-states mass, with all bands and valleys, is 19.9 mₑ. At the edge's own wavevector, the next band of its spin lies 0.03 eV higher. Among the states within 0.1 eV of the edge, that vertical distance falls to about 0.02 eV.", "Holes: 27.8 mₑ at 9° from c, 81 at 10° from [1−10] and 3100 along [11−1], with a harmonic mean of 62. Their density-of-states mass, with all bands and valleys, is 13.9 mₑ. At the edge's own wavevector, the next band of its spin lies 0.28 eV lower. Among the states within 0.1 eV of the edge, that vertical distance falls to about 0.22 eV.", "The gap of these bands, 0.47 eV, is well under HSE06's, 1.78, but HSE06 can overstate the gaps of such compounds, so either may be the nearer.", "The real crystal may be a metal, without these band edges.", "The magnetic cell is twice as large as the crystal's primitive cell. That folds the bands, so the next band can be the same one, brought from another wavevector.", "The remaining notes are on the crystal's structure and ground state.", "The crystal's structure is within 0.1 Å of space group R3.", "The crystal's relaxation began in space group R3 with 36 atoms in the primitive cell, and didn't keep that symmetry."], "on_the_method": {"known_error": "We have no test on magnets or on bands as narrow as its electrons' and holes', whose masses depend strongly on the functional and the U, and whose real carriers often hop as small polarons."}}, "run_times": {"this_property": ["r²SCAN+U single point with band energies, 6 runs (72 atoms, 45 k-points, spin-polarised): from 4.5 min (bands at 36 k-points) to 12 min (bands at 160 k-points) on 16 vCPUs (AMD EPYC), summing to 52 min.", "BoltzTraP2, band interpolation and Boltzmann transport (72 atoms, 12 bands, 71 irreducible k-points): 4 s on 4 vCPUs (Intel Xeon).", "Together these used 14 vCPU-hours."]}}